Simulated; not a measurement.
{"film": "amorphous InGaZnO₄ (cooled at 270 K/ps)", "defect": "an oxygen vacancy", "method": "Plane-wave PAW DFT in VASP 6.6.1, with the potentials In_d, Ga_d_GW, Zn, O and H, at 450 eV, in a periodic amorphous cell of about 72 metal atoms, made self-consistent at the one k-point (¼, ¼, ¼). Each run begins with a rough one in PBEsol, which in a charged cell gives a BRMIX warning, as it starts from neutral atoms. Every run is a single point at a structure that r²SCAN relaxed in our DFT code, in a cell that a learned potential had quenched. A defect's structure is a minimum from a search about one site. It needn't be the lowest there, nor its charge the stable one. The cell has one defect for about 100 O, and a uniform background cancels any charge. Its O are matched to the perfect film's by the least movement, which also names any vacant site, and a distance from the defect is from the nearest of that site and its H. r²SCAN and LAK are meta-GGAs, and HSE06 is a screened hybrid. A shift is a core electron's binding energy, as XPS sees it, less its element's mean in the perfect cell. An initial-state shift has no hole, and is that of the depth of r²SCAN's 1s level, for the metals too. A shift with the hole comes from the cost in total energy of taking an electron from one atom's O 1s, In 3d, Ga 2p or Zn 2p shell and out of the cell, while the valence electrons relax, without spin, and the atoms and the other core electrons are held. That cost less the 1s level's depth is set against its mean over eight O, or two atoms of that metal, drawn at random from the perfect cell, and the difference is added to the initial-state shift. A defect's cell is aligned with the perfect one on the levels of the half of the atoms that lie furthest from the defect. The atoms described are any hydroxyl's O, the nearest metal to any H on metal and, where electrons are trapped, the nearby metal or pair of metals whose spheres gain most s electrons in r²SCAN. Beside an H, those must also match the metals that hold the electrons in our DFT code. If that leaves no O or no metal, the most changed one is added, which is that within 4 Å whose 1s level the defect moves most, up or down. In, Ga and Zn count as bonded to O within 2.65, 2.35 and 2.5 Å, and to H within 2.45, 2.2 and 2.25, and H to O within 1.3.", "film's_making": "The film is modelled by 8 cubic, periodic and stoichiometric cells of 168 atoms, with no surface and no hydrogen of their own. A learned potential cooled each from a melt, at 270 K/ps from 1,900 to 700 K, at no pressure. r²SCAN relaxed the cells to zero pressure, though a cube keeps a shear stress of about 1 GPa, and aged them: it put a vacancy (neutral, and +2) or a proton at each O, or a hydride beside each metal atom, relaxed, undid that and relaxed again, and kept any form that was over 0.04 eV lower with no O–O or metal–metal bond. A wider search can still find lower ones. A sputtered or ALD film isn't made so, and its structure may differ.", "known_errors": "An initial-state shift can have the wrong sign beside a defect: in our first 450 or so defects, r²SCAN's hole added 0.4 to 1.0 eV at a hydroxyl, and took 0.3 to 1.0 eV from a metal with trapped electrons, 0.2 ± 0.1 from a hydride's metal and 0.1 ± 0.2 from an O beside a vacancy. Beside a charged defect that was alone, with no free carriers, the shifts would be roughly 0.2 eV higher for each positive charge and lower for each negative one, which can be 100% of them, and that isn't added. The few drawn atoms leave the zero of the shifts with a hole unsure by about 0.04 eV, or 8% of a shift of 0.5 eV. In five defects' cells, a cutoff of 600 eV or four k-points moved r²SCAN's shifts by at most 0.01 eV, or 2% of their mean size. Between gases, such shifts were within about 5% of those of PySCF with all electrons, though each metal had only two or three gases. No larger cell was tried, and no second code has repeated a film.", "lab_check": "Against hydroxyls' measured O 1s shifts in eight crystalline hydroxides and oxyhydroxides, r²SCAN's were 14% (0.16 eV) off on average, mostly too small, which passes our bar of 25%. LAK's and HSE06's were 12% off. In amorphous InGaZnO₄, ZnGa₂O₄ and ZnAl₂O₄, seven separations of O 1s from a metal's line, less the same in that metal's own oxide, were 92% (0.23 eV) off in r²SCAN, which misses that bar, though the sources themselves scatter by 0.1 to 0.3 eV. The shifts of metal–metal bonds in GaSe and InSe had the right sign and were 33% too small, but are too few for a test. No shift at a vacancy or a hydride was checked.", "series": "XPS shifts: oxygen vacancies in amorphous InGaZnO₄ (cooled at 270 K/ps)", "cell": {"name": "cell 1, site 118", "atoms_with_no_defect": "In24 Ga24 Zn24 O96", "side_Å": 13.06, "film's_density_g/cm³": 5.75}, "charge": "+2", "metals_about_the_vacant_site_in_the_perfect_film": "InGaZn", "atoms_within_4_Å_of_the_defect_or_described_below,_by_their_numbers_in_this_cell,_xyz_in_Å": "the vacant site: 0.00 0.00 0.00; Zn 49: -0.56 0.86 -1.75; In 13: -0.49 2.00 1.13; O 159: 1.40 1.19 -1.49; Ga 39: 2.33 -0.21 -0.81; O 143: -2.30 0.06 -1.43; O 141: -1.17 2.40 -0.68; O 162: -1.85 -1.20 1.68; O 131: 2.58 -0.62 0.92; O 121: 1.60 2.06 1.36; O 85: 1.71 -1.46 -2.01; Zn 57: -3.02 -0.73 0.12; O 132: -0.65 1.03 2.94; In 17: 1.90 0.37 2.68; O 125: 0.61 -3.26 0.42; Zn 60: -1.34 -2.94 1.04; O 89: -0.33 0.27 -3.54; O 129: 1.33 -1.69 2.96; Ga 28: -1.86 -0.33 3.28; Ga 30: 2.09 2.87 -1.49; In 9: 2.43 -2.76 1.43", "atoms": [{"line": "O 1s of atom 159", "is": "the most changed O within 4 Å", "neighbours_(and_how_many_O_each_metal_has)": "Ga at 1.81 Å (4 O), Ga at 1.82 Å (4 O), Zn at 2.00 Å (4 O)", "from_the_defect_Å": 2.37, "in_the_perfect_film": "Ga at 1.80 Å (4 O), Ga at 1.86 Å (4 O), In at 2.38 Å (6 O)", "moved_from_there_Å": 0.73, "initial-state_shift_in_r²SCAN_eV": 0.82, "of_which_the_change_from_the_perfect_film_eV": 0.72, "shift_with_the_hole_eV": {"r²SCAN": 1.03, "LAK": 1.04, "HSE06": 1.05}}, {"line": "In 3d of atom 13", "is": "the most changed metal within 4 Å", "neighbours": "O at 1.98, 2.06, 2.10 and 2.12 Å; nearest metal Ga at 2.95 Å", "from_the_defect_Å": 2.35, "in_the_perfect_film": "O at 2.05, 2.09, 2.10, 2.12 and 2.22 Å; nearest metal Zn at 2.92 Å", "moved_from_there_Å": 0.26, "initial-state_shift_in_r²SCAN_eV": 0.77, "of_which_the_change_from_the_perfect_film_eV": 0.83, "shift_with_the_hole_eV": {"r²SCAN": 0.68, "LAK": 0.67, "HSE06": 0.76}}], "other_atoms_within_4_Å": {"columns": "the atom (and its neighbours), its distance from the defect in Å, its initial-state shift in r²SCAN, and the change in that from the perfect film, in eV", "rows": ["Zn 49 (4 O) 2.03 0.25 0.49", "Ga 39 (4 O) 2.48 0.55 0.69", "O 143 (GaZn2) 2.70 -0.16 0.25", "O 141 (InZn2, was InZn3) 2.76 0.28 0.24", "O 162 (GaZn2) 2.77 0.00 0.16", "O 131 (In2GaZn) 2.81 0.55 0.29", "O 121 (In3) 2.94 -0.27 0.12", "O 85 (In3Ga) 3.02 0.34 0.39", "Zn 57 (4 O) 3.11 -0.43 -0.02", "O 132 (InGa2) 3.18 0.83 0.42", "In 17 (5 O) 3.31 0.00 0.04", "O 125 (In2GaZn) 3.35 -0.04 0.04", "Zn 60 (4 O) 3.39 0.19 0.06", "O 89 (InGaZn) 3.56 -0.29 -0.03", "O 129 (In2Ga) 3.66 0.01 -0.03", "Ga 28 (4 O) 3.78 0.03 0.16", "Ga 30 (4 O) 3.85 0.39 0.19", "In 9 (6 O) 3.94 0.15 0.05"]}, "initial-state_shifts_in_r²SCAN_of_the_cell's_95_O": {"mean_change_from_the_perfect_film_of_the_11_within_4_Å_eV": 0.23, "greatest_eV": {"here": 0.95, "at_the_same_sites_in_the_perfect_film": 0.82}, "number_over_+0.8_eV": {"here": 3, "at_the_same_sites_in_the_perfect_film": 1}}, "rough_addition_to_the_shifts_beside_the_defect_if_it_were_alone,_with_no_background_or_free_carriers,_as_a_point_charge_in_the_film's_calculated_static_permittivity_eV": 0.42, "mean_seconds_for_one_hole_on_16_vCPUs,_with_the_last_two_starting_from_r²SCAN's_orbitals": {"the start in PBEsol": 462, "r²SCAN": 702, "LAK": 626, "HSE06": 2890}, "run_times": ["r²SCAN ground state, with core levels and field gradients, in VASP, 2 runs (167 to 168 atoms): 793 to 829 s each on 16 vCPUs (AMD EPYC, Intel Xeon).", "single points with a core hole in r²SCAN, then LAK, then HSE06, in VASP, 2 runs (167 atoms): 3,870 to 5,495 s each on 16 vCPUs (AMD EPYC, Intel Xeon).", "LAK ground state, with core levels and field gradients, in VASP (167 atoms): 805 s on 16 vCPUs (AMD EPYC).", "HSE06 ground state, with core levels and field gradients, in VASP (167 atoms): 3,343 s on 16 vCPUs (AMD EPYC)."]}